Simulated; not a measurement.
{"formula": "LiY5Mo2O12", "space_group": "Cm", "property": "magnetic ordering temperature, exchange couplings and magnons", "method": {"name": "r²SCAN linear response, with a classical Monte Carlo", "program": "The DFT code and UppASD 6.0.2"}, "notes": ["These values belong to the calculated collinear order, which may well not be the real one, and another order would have others.", "The spins are turned slightly, with all the electrons free to relax, and the energy is mapped on E = −Σ J e·e over pairs of unit vectors, so a positive J favours parallel spins.", "The response leaves out the U with which the crystal was relaxed.", "The model leaves out anisotropy, which can hold a collinear order against a small gain.", "The Curie–Weiss temperature is much rougher than an ordering temperature, and can have the wrong sign where couplings compete.", "A coupling's neighbours are the number of such pairs that an atom of its first site has, on average.", "With the same couplings, quantum spins S would have mean-field and Curie–Weiss temperatures (S + 1)/S times as large as these classical ones.", "The remaining notes are on the crystal's structure and ground state.", "The gap in r²SCAN+U may be too narrow, but a U on Mo or W can also open a gap in a crystal that is really a metal.", "r²SCAN+U can choose the wrong magnetic order, or give one to a crystal that really has none."], "caution": "Some of these results are doubtful; see the notes after them.", "structure": {"cell": {"a": 12.374, "b": 5.803, "c": 7.472, "beta": 107.23}, "sites": [["Li", "2a", 0.002, 0, 0.0045], ["Y", "2a", 0.1529, 0, 0.7745], ["Y", "2a", 0.1648, 0, 0.3245], ["Y", "2a", 0.5376, 0, 0.4962], ["Y", "2a", 0.536, 0, 0.9649], ["Y", "2a", 0.8408, 0, 0.6315], ["Mo", "4b", 0.3421, 0.27, 0.1376], ["O", "2a", 0.3454, 0, 0.9566], ["O", "2a", 0.3476, 0, 0.331], ["O", "2a", 0.8408, 0, 0.3339], ["O", "2a", 0.846, 0, 0.9278], ["O", "4b", 0.0109, 0.247, 0.2072], ["O", "4b", 0.1764, 0.234, 0.0465], ["O", "4b", 0.1879, 0.2506, 0.5606], ["O", "4b", 0.4988, 0.2538, 0.7162]], "relaxed_in": "r²SCAN+U (U = 2.7 eV on Mo)", "starting_structure": "a calculated one from the Materials Project"}, "values": {"neel_temperature_K": 9.3, "mean_field_temperature_K": 167, "curie_weiss_temperature_K": -115, "model_keeps_the_order": false, "magnon_bandwidth_meV": null, "mean_spins_with_what_they_induce_μB": {"Mo": 1.23}, "chief_couplings": [{"pair": "Mo–Mo", "distance_Å": 2.67, "neighbours": 1, "spins": "opposed", "J_meV": -37.0}, {"pair": "Mo–Mo", "distance_Å": 3.13, "neighbours": 1, "spins": "parallel", "J_meV": 8.5}, {"pair": "Mo–Mo", "distance_Å": 5.8, "neighbours": 2, "spins": "opposed", "J_meV": 1.3}, {"pair": "Mo–Mo", "distance_Å": 6.19, "neighbours": 2, "spins": "half opposed", "J_meV": -1.5}, {"pair": "Mo–Mo", "distance_Å": 9.46, "neighbours": 2, "spins": "opposed", "J_meV": -0.04}, {"pair": "Mo–Mo", "distance_Å": 9.46, "neighbours": 2, "spins": "opposed", "J_meV": 0.0}]}, "ground_state": {"method": "r²SCAN+U", "program": "dft", "energy_above_hull_meV_per_atom": 47, "magnetic_order": "antiferromagnetic"}, "notes_on_the_results": {"notes": ["In this calculation it is an insulator.", "All of one atom's couplings add up to: Mo +43.3 meV. In such a sum each counts as positive where it favours this order. The model fades them out between 7 and 14 Å, and each sum is of the faded ones, though the chief couplings are given whole. In the model, parallel spins lie 36 meV per spin above this order, with the structure held.", "Cooled in UppASD, the model ends in a spiral or canted state, 0.07 meV per spin below this order. That gain is 0.3% of the cooled state's energy. In that state the Mo–Mo pairs at 6.19 Å that are parallel in this order have a mean cosine of −0.08, and the Mo–Mo pairs at 6.19 Å that are opposed in this order have a mean cosine of −0.15.", "In a classical Monte Carlo (UppASD) the cooled state orders at 9.3 K, against 167 K in mean field. That state isn't the collinear order that was calculated, but is nearly level with it and has no net moment either, so its temperatures are taken for the crystal's. In one direction its order has next to no stiffness, since its layers or chains are hardly coupled or since couplings cancel, and a lone layer or chain of such spins never quite orders. So the Monte Carlo's figure is only an estimate: the temperature at which the order spreads across the finite sample that was simulated, or across one of its layers. Whether and where the real crystal orders would depend on its anisotropy and on quantum fluctuations, which are left out.", "The response is on a k-mesh of 60 points, with a smearing of 0.05 eV.", "Moments on 4d and 5d elements, here Mo, often shrink when they're turned far, which this model leaves out.", "The remaining notes are on the crystal's structure and ground state.", "The crystal lies 47 meV per atom above another structure of this formula, one from the Materials Project in space group P-1.", "A U works against bonds between atoms of Mo or W, and favours moments in their place: in our tests with r²SCAN, it removed the pairs of MoO₂'s measured structure, and took the real La₂Mo₂O₇ from 9 to 67 meV per atom above the hull. This crystal has such bonds, so its energy above the hull is probably too high. Here such atoms have moments and lie near enough to bond, so those moments, the structure and any gap may be false."]}, "run_times": {"this_property": ["r²SCAN single point (40 atoms, 32 k-points, spin-polarised, light settings): 50 s on 16 vCPUs (AMD EPYC).", "r²SCAN single point with exchange couplings (40 atoms, 60 k-points, spin-polarised): 7.5 min on 16 vCPUs (Intel Xeon).", "UppASD, classical Heisenberg Monte Carlo temperature scan with the model's ground state and spin waves (4 spins and 176 couplings per cell, supercells of some thousands of spins): 4.0 min on 2 vCPUs (AMD EPYC).", "Together these used 2.3 vCPU-hours."]}}